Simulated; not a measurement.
{"title": "First ligand exchange, on hydroxylated monoclinic HfO₂(-111), with 2.3 terminal OH and 2.3 bridging OH per nm²: SiH₂(NEt₂)₂ binds at O–H and loses NEt₂ as HNEt₂", "sort": "first ligand exchange", "process": "Steps of this sort occur in a precursor's half-cycle of atomic layer deposition. These molecules and this surface are one of many combinations that were calculated for comparison, and need not be a working process.", "equation": "O–H* + SiH₂(NEt₂)₂ → O–SiH₂(NEt₂)* + HNEt₂", "notation": "A star marks what is bound to the surface. NEt₂ is diethylamido.", "surface": "hydroxylated monoclinic HfO₂(-111), with 2.3 terminal OH and 2.3 bridging OH per nm²", "molecules": ["SiH₂(NEt₂)₂, bis(diethylamino)silane (BDEAS)", "HNEt₂, diethylamine"], "series": [{"series": "on several surfaces: SiH₂(NEt₂)₂ binds at X–H and loses NEt₂ as HNEt₂", "what_changes": "the surface", "here": "hydroxylated monoclinic HfO₂(-111), with 2.3 terminal OH and 2.3 bridging OH per nm²"}, {"series": "on hydroxylated monoclinic HfO₂(-111), with 2.3 terminal OH and 2.3 bridging OH per nm²: SiH₂L₂ binds at O–H and loses L as HL", "what_changes": "the ligand L", "here": "NEt₂"}, {"series": "on hydroxylated monoclinic HfO₂(-111), with 2.3 terminal OH and 2.3 bridging OH per nm²: a precursor of Si binds at O–H and loses NEt₂ as HNEt₂", "what_changes": "the rest of the precursor", "here": "SiH₂(NEt₂)₂"}, {"series": "on hydroxylated monoclinic HfO₂(-111), with 2.3 terminal OH and 2.3 bridging OH per nm²: SiH₂(NEt₂)₂ loses one NEt₂ after another, the first as it arrives from the gas", "what_changes": "the number of ligands already lost", "here": 0}], "method": {"slab": "The slab was cut from the bulk crystal, with 3 trilayers, of which the lowest is held. Water was split on it, at places that were sought with the learned potential PET-MAD and ranked in r²SCAN+rVV10. Its back has the same ending, which is held too. The cell has r²SCAN+rVV10's own lattice constants. A terminal OH can lean over to bridge two Hf at almost no change of energy, so an adsorbate can move it. On the like face of ZrO₂ every OH is bridging. For this record DFT relaxed all but the 45 held atoms of the slab's 126 (Hf₃₆H₁₂O₇₈), in a periodic cell of 11.87 by 12.09 Å at 114° (1.31 nm²) that is 30 Å high.", "dft": "Plane-wave PAW DFT in our DFT code, with a cutoff of 540 eV (around which the plane waves fade out), the Γ point alone, Gaussian smearing of 0.01 eV and a dipole correction. Each gas is one molecule in a box, at the same cutoff. Structures were converged on r²SCAN+rVV10's own forces, to 0.03 eV/Å unless a doubt says otherwise, by our optimiser, in which a learned potential only chooses the next point. Each energy is then a single point with a search for lower electronic states, magnetic ones included. The values in HSE06-D3(BJ), rev-vdW-DF2, RPBE and ωB97M-V are such single points on r²SCAN+rVV10's structures, and not those methods' own minima or saddles. RPBE has no dispersion term, so can put a state that dispersion binds, as it does a large adsorbed molecule, far too high.", "search": "Paths were searched with the potential PET-MAD (PET-MAD-S 1.6, learned from r²SCAN without spin), with D3(BJ) added. From 16 choices of reacting atoms it relaxed 352 poses with the bonds half made, tried to climb from 40 of them to saddles, and drove the bonds from 20 other starts, and found 27 paths, repeats included. The choices were of these sorts: at an OH bonded to one Hf, with that group's own hydrogen; at an OH bonded to two Hf, with that group's own hydrogen; at an OH bonded to two Hf, with the proton of a neighbour, an OH bonded to one Hf; at an OH bonded to one Hf, with the proton of a neighbour, an OH bonded to two Hf; at an O atom bonded to three Hf, with the proton of a neighbour, an OH bonded to two Hf; at an O atom bonded to three Hf, with the proton of a neighbour, an OH bonded to one Hf. A second learned potential made 192 further searches for saddles and relaxed 200 poses of the adsorbed gas. The path that is given began as the second potential's proposal. 6 of the lowest paths were then tried in DFT. Each saddle has a negative curvature in DFT, and was followed down on both sides. A lower path, or another reaction altogether, may exist. Any barrier between the gas and the path's start wasn't searched for in DFT.", "zero_point_terms": "They are harmonic, from the vibrations of 18 atoms at and around the reacting bonds, with all the others held. Each is for r²SCAN+rVV10's own states, and needn't suit a method whose value is between others. None is given for a value whose free molecule isn't wholly among those atoms.", "warnings": "The optimiser's points go through the program's interface for dynamics, which can warn of a trajectory's energy whenever the search jumps to an unrelated structure. A real change of electronic state at a given structure shows against its single point, and is then listed as a doubt."}, "known_errors": ["This sort of step missed our check against measurements. Against 4 measured apparent activation energies, of silanes with silica's OH and of water with Al–CH₃, with zero-point terms added, r²SCAN+rVV10 was off by 0.27 eV on average (31% of their mean size), and too low in 2. On the same structures the error was 0.26 eV (30%) in HSE06-D3(BJ), 0.28 eV (33%) in rev-vdW-DF2, 0.48 eV (56%) in RPBE. Of 5 differences over 0.3 eV between those cases, r²SCAN+rVV10 had the right sign in 3, and was off by 0.45 eV (55%) on average. One reference was measured in supercritical CO₂, and one is our slope through two measured rates. No barrier of a metal precursor, or on a nitride, was checked. As a rough test of energies, one molecule's ligand exchanges in r²SCAN+rVV10 released this share of a whole cycle's measured heat, which includes the film's condensation: 72% for Al₂O₃.", "In 97 random steps of this kind, searched with one potential, a second search with twice the tries found a path more than 0.1 eV lower, or one with no barrier, in 16, where barriers averaged 0.9 eV. Three slower ones hadn't ended, and neither search can find a mechanism that wasn't among its routes.", "On our structures, mostly of non-metals, VASP's single points repeated 133 of r²SCAN+rVV10's barriers to 0.008 eV on average (1% of their mean size), and 159 reaction energies to 0.012 eV (1%). A finer k-mesh moved such values by under 0.01 eV on average (under 1%), and by 0.17 eV at most.", "Energies are electronic ones, extrapolated to no smearing, with no zero-point, thermal or entropy terms and no spin–orbit coupling. They hold for this slab and coverage, and the slab's size wasn't varied for this case."], "doubts": ["Some of these results are doubtful; see the notes after them."], "reacting_bonds": {"site_and_mechanism": "at an O atom bonded to three Hf, with the proton of a neighbour, an OH bonded to two Hf", "bonds_to_form": ["H120–N132", "Si127–O114"], "bonds_to_break": ["O117–H120"], "bonds_free_to_break_or_stay": ["Si127–N132"]}, "outcome": "Two saddles were found on the path. The path's largest rise is from the adsorbed complex to the products apart.", "values": [{"quantity": "barrier", "definition": "The energy of saddle 1 less that of the adsorbed complex. It's the path's largest rise from a minimum to a later saddle. The path itself starts 0.28 eV above the latter, and no barrier between those two was calculated. In RPBE, another of the path's saddles or minima gives a larger value, which is the one given.", "eV": {"r²SCAN+rVV10": 0.4, "HSE06-D3(BJ)": 0.4, "rev-vdW-DF2": 0.35, "RPBE": 0.55, "ωB97M-V": 0.38}, "agreement": "The slab's 4 methods with dispersion span 0.05 eV, or 13% of r²SCAN+rVV10's value.", "zero_point_term_to_add_eV": {"r²SCAN+rVV10": -0.03}}, {"quantity": "saddle's energy from the gas", "definition": "The energy of saddle 1 less that of the reactants apart. It's negative where the saddle lies below the gas's level. In RPBE, another of the path's saddles or minima gives a larger value, which is the one given.", "eV": {"r²SCAN+rVV10": -0.91, "HSE06-D3(BJ)": -1.12, "rev-vdW-DF2": -0.68, "RPBE": 1.25, "ωB97M-V": -0.98}, "agreement": "The slab's 4 methods with dispersion agree on the sign, and span 0.44 eV, or 48% of r²SCAN+rVV10's value. RPBE, without dispersion, has the opposite sign to r²SCAN+rVV10."}, {"quantity": "reverse barrier", "definition": "The energy of saddle 1 less that of the path's end. It's the largest such rise on the way back from the path's end. In RPBE, another of the path's saddles or minima gives a larger value, which is the one given.", "eV": {"r²SCAN+rVV10": 0.39, "HSE06-D3(BJ)": 0.38, "rev-vdW-DF2": 0.33, "RPBE": 0.26, "ωB97M-V": 0.3}, "agreement": "The slab's 4 methods with dispersion span 0.09 eV, or 23% of r²SCAN+rVV10's value.", "zero_point_term_to_add_eV": {"r²SCAN+rVV10": -0.08}}, {"quantity": "largest rise", "definition": "Each method's own largest rise from one state to a later one, between the reactants and the products, among the states that it calculated. In r²SCAN+rVV10 it's from the adsorbed complex to the products apart.", "eV": {"r²SCAN+rVV10": 1.05, "HSE06-D3(BJ)": 1.12, "rev-vdW-DF2": 0.89, "RPBE": 1.25, "ωB97M-V": 1.13}, "agreement": "The slab's 4 methods with dispersion span 0.24 eV, or 23% of r²SCAN+rVV10's value."}, {"quantity": "adsorption energy", "definition": "The energy of the adsorbed complex less that of the reactants apart. It's negative where the gas binds. The value includes a change of the surface's own, in which Hf108–O123 parted. Only places near the reacting sites were searched.", "eV": {"r²SCAN+rVV10": -1.31, "HSE06-D3(BJ)": -1.52, "rev-vdW-DF2": -1.03, "RPBE": 0.7, "ωB97M-V": -1.36}, "agreement": "The slab's 4 methods with dispersion agree on the sign, and span 0.49 eV, or 37% of r²SCAN+rVV10's value. RPBE, without dispersion, has the opposite sign to r²SCAN+rVV10."}, {"quantity": "reaction energy", "definition": "The energy of the products apart less that of the reactants apart. It's negative where the step releases energy. The surface after was relaxed from this path's end, and may not be in its lowest form.", "eV": {"r²SCAN+rVV10": -0.26, "HSE06-D3(BJ)": -0.4, "rev-vdW-DF2": -0.13, "RPBE": 0.42, "ωB97M-V": -0.23}, "agreement": "The slab's 4 methods with dispersion agree on the sign, and span 0.27 eV, or 104% of r²SCAN+rVV10's value. RPBE, without dispersion, has the opposite sign to r²SCAN+rVV10."}, {"quantity": "reaction energy to the lowest product found", "definition": "The same equation's energy, to the lowest product of a separate search over sites and conformers, which a learned potential proposed and DFT relaxed. No path to that product was calculated. This case's series take this value. Its route or site, before it relaxed: at an OH bonded to one Hf, with the proton of a neighbour, an OH bonded to two Hf. In it O115 is bonded to H124, Hf108 and Hf92; O121 is bonded to Si127 and Hf97; H124 is bonded to O115; Si127 is bonded to H128, H129, O121 and N132.", "eV": {"r²SCAN+rVV10": -1.56, "HSE06-D3(BJ)": -1.71, "rev-vdW-DF2": -1.3, "RPBE": -0.32, "ωB97M-V": -1.62}, "agreement": "The slab's 4 methods with dispersion agree on the sign, and span 0.41 eV, or 26% of r²SCAN+rVV10's value. RPBE, without dispersion, has the same sign as r²SCAN+rVV10."}, {"quantity": "reaction energy before anything leaves", "definition": "The energy of the path's end less that of the reactants apart.", "eV": {"r²SCAN+rVV10": -1.3, "HSE06-D3(BJ)": -1.5, "rev-vdW-DF2": -1.01, "RPBE": 0.99, "ωB97M-V": -1.28}, "agreement": "The slab's 4 methods with dispersion agree on the sign, and span 0.49 eV, or 38% of r²SCAN+rVV10's value. RPBE, without dispersion, has the opposite sign to r²SCAN+rVV10."}, {"quantity": "desorption energy of what leaves", "definition": "The energy of the products apart less that of the path's end. It includes the surface's relaxation afterwards, and no barrier to it was searched for.", "eV": {"r²SCAN+rVV10": 1.04, "HSE06-D3(BJ)": 1.11, "rev-vdW-DF2": 0.88, "RPBE": -0.57, "ωB97M-V": 1.05}, "agreement": "The slab's 4 methods with dispersion agree on the sign, and span 0.23 eV, or 22% of r²SCAN+rVV10's value. RPBE, without dispersion, has the opposite sign to r²SCAN+rVV10."}], "notes": ["The search met a form of the surface 0.03 eV below the one that it began from, and energies count from the lower. A state that doesn't share that form may be too high by about as much.", "No rate is given, since the barrier or the vibrations that were calculated don't support one."], "states": {"about": "All of these are r²SCAN+rVV10's, unless a key names another method. An atom's number is its place in the cell, and a bonded neighbour is any atom within about 1.3 times the sum of the covalent radii, which at a saddle can be a mere contact. Energies count from the surface before the step, with any arriving gas far away. An imaginary wavenumber is from DFT's curvature along a direction that the optimiser's model gave, so its size is a lower limit. Stiff vibrations are the harmonic ones above 1300 cm⁻¹, of the atoms around the reacting bonds alone. A slab's gap and edges are those of the whole thin slab at its k-points, surface states and underside included, so they aren't the material's own. Where a molecule has no bound empty level, its LUMO is a state of its box. The dipole is the whole cell's, and is positive where its positive end is on top.", "in_order": [{"state": "the surface before the step", "is": "a minimum", "lengths_Å": {"O117–H120": 0.96}, "stiff_vibrations_per_cm": [3794], "bonded_neighbours_Å": {"O114": "Hf93 2.08, Hf102 2.13, Hf107 2.21", "O117": "H120 0.96, Hf106 2.15, Hf93 2.20", "H120": "O117 0.96"}, "bader_charges_e": {"O114": -1.36, "O117": -1.27, "H120": 0.58}, "gap_eV": {"r²SCAN+rVV10": 4.83, "HSE06-D3(BJ)": 5.91}, "band_edges_from_the_vacuum_eV": {"r²SCAN+rVV10": {"highest_filled": -6.82, "lowest_empty": -1.98}, "HSE06-D3(BJ)": {"highest_filled": -7.52, "lowest_empty": -1.61}}, "dipole_e_Å": 0.14}, {"state": "the arriving gas", "is": "a molecule of SiC₈H₂₂N₂", "lengths_Å": {"Si127–N132": 1.71}, "bonded_neighbours_Å": {"Si127": "H128 1.49, H129 1.49, N132 1.71, N147 1.71", "N132": "C133 1.45, C131 1.46, Si127 1.71"}, "bader_charges_e": {"Si127": 3.02, "N132": -1.55}, "homo_lumo_gap_eV": {"r²SCAN+rVV10": 4.79, "HSE06-D3(BJ)": 5.15}}, {"state": "the adsorbed complex", "is": "a minimum off the path, the lowest that was found with the gas whole, which may lie at another site", "energy_eV": -1.31, "lengths_Å": {"Si127–N132": 1.72, "H128–Hf107": 2.08, "Si127–Hf107": 3.45}, "bonded_neighbours_Å": {"Hf107": "O83 2.02, O96 2.05, O85 2.13, O109 2.17, O116 2.17, O114 2.25, H128 2.08", "Si127": "H129 1.48, H128 1.50, N147 1.70, N132 1.72", "H128": "Si127 1.50, Hf107 2.08", "N132": "C133 1.46, C131 1.47, Si127 1.72"}, "bader_charges_e": {"Hf107": 2.7, "Si127": 3.02, "H128": -0.72, "N132": -1.55, "sum over the atoms from the gas": 0.08}, "gap_eV": {"r²SCAN+rVV10": 3.89, "HSE06-D3(BJ)": 4.9}, "dipole_e_Å": 0.59, "other_bonds_since_the_reactants": "Hf107–H128 formed, and Hf108–O123 parted"}, {"state": "the path's start", "is": "a minimum", "energy_eV": -1.03, "lengths_Å": {"H120–N132": 3.44, "Si127–O114": 3.13, "O117–H120": 0.96, "Si127–N132": 1.71}, "other_bonds_since_the_reactants": "Hf102–H129 formed"}, {"state": "saddle 1", "is": "a saddle", "energy_eV": -0.91, "lengths_Å": {"H120–N132": 1.88, "Si127–O114": 2.34, "O117–H120": 0.99, "Si127–N132": 1.77}, "angles_deg": {"O117–H120–N132": 162, "Si127–N132–H120": 115, "N132–Si127–O114": 88}, "imaginary_wavenumber_per_cm": 63, "bonded_neighbours_Å": {"O114": "Hf93 2.06, Hf102 2.17, Hf107 2.23", "O117": "H120 0.99, Hf93 2.13, Hf106 2.13", "H120": "O117 0.99", "Si127": "H128 1.51, H129 1.51, N147 1.71, N132 1.77, Hf102 3.27", "N132": "C131 1.48, C133 1.48, Si127 1.77"}, "bader_charges_e": {"O114": -1.38, "O117": -1.33, "H120": 0.62, "Si127": 3.02, "N132": -1.48}, "gap_eV": {"r²SCAN+rVV10": 3.45, "HSE06-D3(BJ)": 4.48}, "dipole_e_Å": 0.53, "other_bonds_since_the_reactants": "Hf102–Si127 and Hf102–H129 formed"}, {"state": "intermediate 1", "is": "a minimum", "energy_eV": -1.12, "lengths_Å": {"H120–N132": 1.65, "Si127–O114": 1.79, "O117–H120": 1.02, "Si127–N132": 1.79}, "other_bonds_since_the_reactants": "Hf102–H129 and Hf107–H128 formed"}, {"state": "saddle 2", "is": "a saddle", "energy_eV": -1.09, "lengths_Å": {"H120–N132": 1.35, "Si127–O114": 1.77, "O117–H120": 1.17, "Si127–N132": 1.83}, "angles_deg": {"O117–H120–N132": 172, "Si127–N132–H120": 105, "N132–Si127–O114": 101}, "imaginary_wavenumber_per_cm": 567, "bonded_neighbours_Å": {"O114": "Si127 1.77, Hf93 2.14, Hf102 2.28, Hf107 2.28", "O117": "H120 1.17, Hf106 2.08, Hf93 2.08", "H120": "O117 1.17, N132 1.35", "Si127": "H129 1.57, H128 1.58, N147 1.73, N132 1.83, O114 1.77", "N132": "H120 1.35, C131 1.48, C133 1.49, Si127 1.83"}, "bader_charges_e": {"O114": -1.53, "O117": -1.31, "H120": 0.58, "Si127": 3.08, "N132": -1.42}, "gap_eV": {"r²SCAN+rVV10": 3.5, "HSE06-D3(BJ)": 4.52}, "dipole_e_Å": 0.48, "other_bonds_since_the_reactants": "Hf102–H129 formed"}, {"state": "the path's end", "is": "a minimum", "energy_eV": -1.3, "lengths_Å": {"H120–N132": 1.07, "Si127–O114": 1.77, "O117–H120": 1.61, "Si127–N132": 1.9}, "bonded_neighbours_Å": {"O114": "Si127 1.77, Hf93 2.16, Hf102 2.28, Hf107 2.33", "O117": "Hf93 2.02, Hf106 2.02", "H120": "N132 1.07", "Si127": "H129 1.55, H128 1.56, N147 1.73, N132 1.90, O114 1.77", "N132": "H120 1.07, C133 1.49, C131 1.50, Si127 1.90"}, "bader_charges_e": {"O114": -1.53, "O117": -1.3, "H120": 0.51, "Si127": 3.07, "N132": -1.35}, "gap_eV": {"r²SCAN+rVV10": 3.79, "HSE06-D3(BJ)": 4.78}, "dipole_e_Å": 0.73, "other_bonds_since_the_reactants": "Hf102–H129 and Hf107–H128 formed"}, {"state": "the surface after the step", "is": "a minimum", "lengths_Å": {"Si127–O114": 1.67}, "stiff_vibrations_per_cm": [2097, 2187], "bonded_neighbours_Å": {"O114": "Si127 1.67, Hf93 2.23, Hf102 2.32, Hf107 2.49", "O117": "Hf93 1.96, Hf106 1.98", "Si127": "H128 1.49, H129 1.51, O114 1.67, N147 1.68"}, "bader_charges_e": {"O114": -1.59, "O117": -1.25, "Si127": 3.05}, "gap_eV": {"r²SCAN+rVV10": 4.1, "HSE06-D3(BJ)": 5.14}, "band_edges_from_the_vacuum_eV": {"r²SCAN+rVV10": {"highest_filled": -5.78, "lowest_empty": -1.68}, "HSE06-D3(BJ)": {"highest_filled": -6.44, "lowest_empty": -1.3}}, "dipole_e_Å": 0.38}, {"state": "the leaving gas", "is": "a molecule of C₄H₁₁N", "lengths_Å": {"H120–N132": 1.02}, "bonded_neighbours_Å": {"H120": "N132 1.02", "N132": "H120 1.02, C133 1.45, C131 1.46"}, "bader_charges_e": {"H120": 0.33, "N132": -1.04}, "homo_lumo_gap_eV": {"r²SCAN+rVV10": 5.15, "HSE06-D3(BJ)": 5.58}}]}, "structures": {"about": "Positions in Å of the reacting groups and the atoms that hold them, with the vacuum along +z. The slab is periodic in its plane, so two bonded atoms may be printed a cell apart. The minima and saddles are r²SCAN+rVV10's.", "the path's start": "Hf93 1.49 1.67 14.48; Hf102 4.50 3.16 14.84; Hf106 -1.24 3.50 15.06; Hf107 4.35 -0.23 15.06; O114 3.23 1.60 15.56; O117 0.39 2.58 16.12; H120 0.92 3.15 16.69; Si127 4.71 2.29 18.24; H128 4.95 0.90 17.78; H129 4.65 3.25 17.07; C130 1.12 0.78 18.88; C131 2.56 0.91 19.36; N132 3.21 2.18 19.06; C133 2.67 3.36 19.73; C134 1.72 4.19 18.87; H135 0.47 1.50 19.38; H136 1.04 0.94 17.81; H137 0.74 -0.22 19.11; H138 2.60 0.73 20.44; H139 3.16 0.12 18.89; H140 2.17 3.05 20.65; H141 3.51 4.00 20.03; H142 0.81 3.63 18.63; H143 2.22 4.50 17.95; H144 1.41 5.10 19.39; C145 6.31 3.19 21.62; C146 6.41 2.36 20.35; N147 5.93 3.04 19.16; C148 6.62 4.26 18.77; C149 8.12 4.12 18.55; H150 5.27 3.49 21.80; H151 6.92 4.09 21.56; H152 6.65 2.61 22.48; H153 7.45 2.03 20.21; H154 5.83 1.44 20.48; H155 6.17 4.63 17.84; H156 6.44 5.05 19.52; H157 8.65 3.86 19.47; H158 8.32 3.34 17.81; H159 8.53 5.06 18.18", "saddle 1": "Hf93 1.47 1.67 14.45; Hf102 4.49 3.18 14.81; Hf106 -1.23 3.49 15.09; Hf107 4.35 -0.24 15.08; O114 3.20 1.61 15.57; O117 0.45 2.61 16.07; H120 0.99 2.57 16.89; Si127 3.87 1.97 17.78; H128 4.23 0.54 17.44; H129 4.17 3.25 17.05; C130 0.07 0.60 18.56; C131 1.58 0.64 18.39; N132 2.17 1.99 18.24; C133 1.87 2.90 19.37; C134 0.76 3.90 19.07; H135 -0.26 1.09 19.48; H136 -0.44 1.06 17.71; H137 -0.24 -0.45 18.61; H138 2.04 0.11 19.24; H139 1.84 0.07 17.50; H140 1.61 2.30 20.26; H141 2.77 3.45 19.64; H142 -0.18 3.40 18.82; H143 1.04 4.53 18.23; H144 0.58 4.54 19.93; C145 4.84 0.96 21.19; C146 5.54 1.14 19.84; N147 4.99 2.23 19.05; C148 5.51 3.56 19.37; C149 6.91 3.83 18.84; H150 3.78 0.72 21.04; H151 4.89 1.87 21.79; H152 5.30 0.15 21.76; H153 6.61 1.31 20.00; H154 5.46 0.22 19.26; H155 4.83 4.31 18.94; H156 5.48 3.72 20.45; H157 7.63 3.11 19.22; H158 6.92 3.78 17.75; H159 7.24 4.83 19.14", "saddle 2": "Hf93 1.41 1.70 14.45; Hf102 4.51 3.22 14.82; Hf106 -1.21 3.48 15.10; Hf107 4.35 -0.29 15.12; O114 3.17 1.58 15.66; O117 0.42 2.60 16.05; H120 1.04 2.38 17.01; Si127 3.50 1.85 17.38; H128 3.75 0.29 17.39; H129 3.63 3.36 16.96; C130 -0.31 0.68 18.57; C131 1.19 0.64 18.34; N132 1.80 1.96 18.04; C133 1.67 2.93 19.16; C134 0.63 4.01 18.89; H135 -0.58 1.25 19.46; H136 -0.82 1.12 17.71; H137 -0.67 -0.34 18.70; H138 1.69 0.19 19.21; H139 1.39 -0.02 17.49; H140 1.43 2.38 20.07; H141 2.64 3.41 19.33; H142 -0.37 3.58 18.74; H143 0.89 4.58 17.99; H144 0.58 4.70 19.73; C145 4.74 0.75 20.60; C146 5.40 1.00 19.25; N147 4.80 2.09 18.50; C148 5.24 3.42 18.95; C149 6.70 3.76 18.64; H150 3.69 0.46 20.47; H151 4.77 1.64 21.23; H152 5.24 -0.06 21.14; H153 6.47 1.19 19.38; H154 5.34 0.09 18.65; H155 4.62 4.17 18.47; H156 5.06 3.52 20.03; H157 7.40 3.05 19.11; H158 6.87 3.76 17.57; H159 6.92 4.75 19.03", "the path's end": "Hf93 1.37 1.74 14.51; Hf102 4.51 3.22 14.81; Hf106 -1.19 3.47 15.12; Hf107 4.35 -0.30 15.10; O114 3.17 1.61 15.72; O117 0.39 2.61 16.04; H120 1.34 2.29 17.30; Si127 3.71 1.78 17.39; H128 3.93 0.24 17.32; H129 4.02 3.26 17.01; C130 -0.11 0.55 18.54; C131 1.40 0.58 18.41; N132 1.96 1.93 18.09; C133 1.82 2.89 19.23; C134 1.72 4.32 18.73; H135 -0.48 1.09 19.41; H136 -0.57 0.98 17.64; H137 -0.43 -0.49 18.62; H138 1.89 0.22 19.32; H139 1.68 -0.10 17.60; H140 0.92 2.63 19.78; H141 2.68 2.75 19.89; H142 0.85 4.45 18.09; H143 2.60 4.63 18.16; H144 1.62 5.00 19.58; C145 4.88 0.39 20.70; C146 5.47 0.75 19.34; N147 4.83 1.89 18.71; C148 5.28 3.19 19.23; C149 6.65 3.64 18.74; H150 3.84 0.10 20.61; H151 4.93 1.23 21.40; H152 5.43 -0.45 21.15; H153 6.54 0.96 19.44; H154 5.39 -0.11 18.67; H155 4.55 3.96 18.95; H156 5.27 3.16 20.32; H157 7.43 2.91 18.98; H158 6.64 3.77 17.65; H159 6.91 4.59 19.20"}, "notes_on_the_results": {"doubts": ["Another proposed path, which might be lower, came to nothing in DFT. It reacted in another way first.", "One of the potential's lowest adsorbed complexes reacted as DFT relaxed it, by this step or another, so there may be a way with no barrier, or a deeper well before the saddle.", "At the path's end what is to leave is still bonded to an overfull atom (Si127–N132). No sound way on from there was found, so a higher saddle may follow.", "This path's product lies 1.3 eV above the lowest that was found in r²SCAN+rVV10, so the rise to it is this path's alone, and the step's may be far lower."]}, "run_times": ["search for the step's paths with the learned potential PET-MAD and D3(BJ) (159 atoms): 11,961 s on 16 vCPUs (AMD EPYC).", "first guesses at the step's saddles with the learned potential PET-MAD and D3(BJ) (159 atoms): 726 s on 16 vCPUs (AMD EPYC).", "searches for saddles and their ends with a learned potential, and not DFT, 3 runs (159 atoms): 34 to 365 s each on one shared H100.", "turning groups about their bonds, with no energies: 4 s on 4 vCPUs (AMD EPYC).", "relaxations with a learned potential, and not DFT, 2 runs (143 to 159 atoms): 49 to 55 s each on one shared H100.", "checks of the proposed structures with the learned potential PET-MAD and D3(BJ), 2 runs (159 atoms): 88 to 2,233 s each on 8 vCPUs (AMD EPYC).", "r²SCAN+rVV10 relaxation in our DFT code, with the learned potential PET-MAD choosing the steps, 11 runs (126 to 159 atoms): 46 to 554 s each on 16 vCPUs (AMD EPYC, Intel Xeon).", "r²SCAN+rVV10 single point in our DFT code, with a search for lower electronic states, 16 runs (126 to 159 atoms): 105 to 396 s each on 16 vCPUs (AMD EPYC, Intel Xeon, Intel Xeon 6975P-C).", "r²SCAN+rVV10 relaxation of a molecule in our DFT code, with the learned potential PET-MAD choosing the steps (33 atoms): 34 s on 16 vCPUs (AMD EPYC).", "r²SCAN+rVV10 single point of a molecule in our DFT code, with a search for lower electronic states (33 atoms): 33 s on 16 vCPUs (AMD EPYC).", "r²SCAN+rVV10 search for saddles and their ends in our DFT code, with the learned potential PET-MAD choosing the steps, 3 runs (159 atoms): 2,382 to 12,243 s each on 16 vCPUs (Intel Xeon).", "search for the lowest product with the learned potential PET-MAD and D3(BJ) (159 atoms): 1,012 s on 16 vCPUs (AMD EPYC).", "r²SCAN+rVV10 relaxation of a molecule in our DFT code, with the learned potential PET-MAD choosing the steps, 2 runs (16 atoms): 29 to 47 s each on 8 vCPUs (AMD EPYC).", "r²SCAN+rVV10 single point of a molecule in our DFT code, with a search for lower electronic states, 2 runs (16 atoms): 28 to 41 s each on 8 vCPUs (AMD EPYC).", "rev-vdW-DF2 single point in our DFT code, with a search for lower electronic states, 2 runs (126 to 143 atoms): 91 to 233 s each on 16 vCPUs (Intel Xeon, Intel Xeon 6975P-C).", "RPBE single point in our DFT code, with a search for lower electronic states, 2 runs (126 to 143 atoms): 100 to 115 s each on 16 vCPUs (AMD EPYC, Intel Xeon).", "HSE06-D3(BJ) single point in our DFT code, with a search for lower electronic states, 2 runs (126 to 143 atoms): 25 to 30 s each on one H100.", "ωB97M-V single point in our DFT code, with a search for lower electronic states (143 atoms): 2,682 s on 16 vCPUs (AMD EPYC).", "rev-vdW-DF2 single point of a molecule in our DFT code, with a search for lower electronic states (33 atoms): 24 s on 16 vCPUs (AMD EPYC).", "RPBE single point of a molecule in our DFT code, with a search for lower electronic states (33 atoms): 16 s on 16 vCPUs (AMD EPYC).", "HSE06-D3(BJ) single point of a molecule in our DFT code, with a search for lower electronic states (33 atoms): 10 s on one H200.", "ωB97M-V single point of a molecule in our DFT code, with a search for lower electronic states (33 atoms): 15 s on one H200.", "rev-vdW-DF2 single point of a molecule in our DFT code, with a search for lower electronic states (16 atoms): 30 s on 8 vCPUs (AMD EPYC).", "RPBE single point of a molecule in our DFT code, with a search for lower electronic states (16 atoms): 17 s on 8 vCPUs (AMD EPYC).", "HSE06-D3(BJ) single point of a molecule in our DFT code, with a search for lower electronic states (16 atoms): 34 s on 8 vCPUs (AMD EPYC).", "ωB97M-V single point of a molecule in our DFT code, with a search for lower electronic states (16 atoms): 93 s on 8 vCPUs (AMD EPYC).", "ωB97M-V single point in our DFT code, with a search for lower electronic states (126 atoms): 60 s on one H100.", "rev-vdW-DF2 single points on 5 structures in our DFT code, with a search for lower electronic states (159 atoms): 1,297 s on 16 vCPUs (Intel Xeon).", "RPBE single points on 5 structures in our DFT code, with a search for lower electronic states (159 atoms): 326 s on 16 vCPUs (AMD EPYC).", "HSE06-D3(BJ) single points on 5 structures in our DFT code, with a search for lower electronic states (159 atoms): 124 s on one H100.", "ωB97M-V single points on 5 structures in our DFT code, with a search for lower electronic states (159 atoms): 276 s on one H100.", "r²SCAN+rVV10 force constants by finite differences in our DFT code, 7 runs (33 to 159 atoms): 519 to 3,061 s each on 16 vCPUs (AMD EPYC, Intel Xeon).", "r²SCAN+rVV10 force constants by finite differences in our DFT code (16 atoms): 232 s on 8 vCPUs (AMD EPYC)."]}